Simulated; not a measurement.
{"material": "amorphous Ga₀.₆Y₀.₄O₀.₉₁N₀.₃₉ on InGaAs₂", "family": "amorphous insulators on silicon, germanium and other cubic channels", "design": {"channel": "InGaAs2", "host": "Ga", "guest": "Y", "share": 0.4, "nitrogen": 0.3}, "what": "one periodic stack of amorphous Ga₀.₆Y₀.₄O₀.₉₁N₀.₃₉ and InGaAs₂(001), with two interfaces", "formula": "Ga66In24Y28As40N30O72", "method": "A stack is periodic, with two abrupt interfaces on InGaAs₂(001), and has no native oxide, interlayer, hydrogen or fixed charge. Both of the channel's faces end in Ga and In. The insulator has just enough extra anions to take the electrons of the faces' cut bonds. The channel is an unstrained, ordered cell of eight atoms, and not a random alloy. The insulator was melted and quenched between the faces by the learned potential PET-MAD, with every mass set to 25 u, under restraints that keep the channel whole, its back bonds free of anions, the anions apart and the film unpolarised. Then r²SCAN relaxed it for up to about eight steps at one k-point, with the channel's inner planes held, and lined up the two sides by the potentials at their atoms. The insulator's edges are medians over 6 cells of the glass alone, which PET-MAD quenched and r²SCAN relaxed. They are from PBE0 with 1/ε∞ of exact exchange, in one snapshot of PET-MAD's zero-point and 300 K vibrations. The channel's edges are HSE06's at r²SCAN's lattice, with the valence edge raised as spin–orbit coupling raises r²SCAN's. The code is our DFT code, but for the channel's lattice and spin–orbit shift and the glass's ε∞, which are VASP's.", "check_against_measurements": {"summary": "This method failed its check, against internal photoemission from one group on 12 channels and photoemission from seven groups on silicon. Between channels, a change in the insulator's conduction edge over the channel's valence edge was 0.68 eV off (root mean square), where 0.5 was allowed and predicting no change gives 0.70. A change of insulator was 0.69 eV off for electrons, against 0.64, and 0.87 for holes, against 0.92. Without silica, both were about twice as far off as predicting no change. Against internal photoemission, the conduction edges of insulators other than silica lay 0.5 eV too low on silicon, on average, and 0.5 eV too high on germanium. Barriers for holes were 0.7 eV too high on average, and Al₂O₃'s and HfO₂'s on silicon 0.9 to 2.3 eV too high. Nine of the alloy channels weren't compared, SiGe among them. The channel's gap, which the barrier for electrons subtracts, is unchecked, as are the density, the permittivity and the bonds.", "properties": {}}, "caveats": ["The potential feels no long-range field, and it sets where the ions near the interface end up, and so the interface's dipole. Melting eight pairs again in r²SCAN moved their mean barriers by up to 0.7 eV, and the standard errors leave that out.", "A stack has a gap if r²SCAN gives it over 0.3 eV at its one k-point. The others are averaged in, and the mean is unsound if they are the majority.", "By our own rule, a cell is partly crystallised if its cations' strongest Bragg peak is over half a perfect crystal's. Glassy ones have 0.15 to 0.4 of it, and some lie between.", "The hybrid's gaps of these glasses can miss those of real films by about 2 eV either way. Silica's is 9.9 eV against a measured 8.9 (Afanas'ev and Stesmans, 2000)."], "this_stack": {"electron_barrier_ev": 1.288, "hole_barrier_ev": 2.011, "r2scan_gap_at_one_k_point_ev": 1.271}, "mean_of_all_stacks": {"electron_barrier_ev": 1.586, "hole_barrier_ev": 1.712, "percent_with_a_gap": 90.0}, "partly_crystallised": false, "strongest_bragg_peak_of_the_cations": 0.149, "mean_atom_of_the_channel_faces": {"bonds_to_insulator_anions": 2.312, "bonds_to_insulator_cations": 0.125, "bonds_along_the_face": 0.0, "share_with_under_four_bonds": 0.0}, "largest_force_left_ev_angstrom": 0.065, "quench_ps": 13.8, "structure_from_learned_potential": {"lattice_angstrom": [[11.782, 0.0, 0.0], [0.0, 11.782, 0.0], [0.0, 0.0, 34.773]], "sites_fractional": [["Ga", 0.9896, 0.0192, 0.4232], ["In", 0.2448, 0.2058, 0.4165], ["Ga", 0.029, 0.4728, 0.4221], ["In", 0.2346, 0.9028, 0.4405], ["Ga", 0.526, 0.975, 0.4262], ["In", 0.7826, 0.2848, 0.4239], ["Ga", 0.5121, 0.5168, 0.4202], ["In", 0.7551, 0.7324, 0.4427], ["As", 0.1362, 0.3597, 0.3771], ["As", 0.4094, 0.1088, 0.3798], ["As", 0.1032, 0.8852, 0.3812], ["As", 0.3784, 0.6489, 0.389], ["As", 0.6188, 0.3758, 0.3829], ["As", 0.8845, 0.1394, 0.379], ["As", 0.6377, 0.8521, 0.386], ["As", 0.8931, 0.6169, 0.3884], ["Ga", 0.0035, 0.2531, 0.3363], ["In", 0.2528, 0.0006, 0.3383], ["Ga", 0.9955, 0.7385, 0.3409], ["In", 0.266, 0.5135, 0.3411], ["Ga", 0.5037, 0.2504, 0.3385], ["In", 0.7495, 0.9983, 0.3405], ["Ga", 0.4996, 0.7468, 0.3417], ["In", 0.7567, 0.5059, 0.3409], ["As", 0.1151, 0.125, 0.2965], ["As", 0.385, 0.375, 0.2965], ["As", 0.1151, 0.625, 0.2965], ["As", 0.385, 0.875, 0.2965], ["As", 0.6151, 0.125, 0.2965], ["As", 0.885, 0.375, 0.2965], ["As", 0.6151, 0.625, 0.2965], ["As", 0.885, 0.875, 0.2965], ["Ga", 0.0, 0.0, 0.2541], ["In", 0.25, 0.25, 0.2541], ["Ga", 0.0, 0.5, 0.2541], ["In", 0.25, 0.75, 0.2541], ["Ga", 0.5, 0.0, 0.2541], ["In", 0.75, 0.25, 0.2541], ["Ga", 0.5, 0.5, 0.2541], ["In", 0.75, 0.75, 0.2541], ["As", 0.1151, 0.375, 0.2118], ["As", 0.385, 0.125, 0.2118], ["As", 0.1151, 0.875, 0.2118], ["As", 0.385, 0.625, 0.2118], ["As", 0.6151, 0.375, 0.2118], ["As", 0.885, 0.125, 0.2118], ["As", 0.6151, 0.875, 0.2118], ["As", 0.885, 0.625, 0.2118], ["Ga", 0.0, 0.25, 0.1694], ["In", 0.25, 0.0, 0.1694], ["Ga", 0.0, 0.75, 0.1694], ["In", 0.25, 0.5, 0.1694], ["Ga", 0.5, 0.25, 0.1694], ["In", 0.75, 0.0, 0.1694], ["Ga", 0.5, 0.75, 0.1694], ["In", 0.75, 0.5, 0.1694], ["As", 0.1151, 0.125, 0.1271], ["As", 0.385, 0.375, 0.1271], ["As", 0.1151, 0.625, 0.1271], ["As", 0.385, 0.875, 0.1271], ["As", 0.6151, 0.125, 0.1271], ["As", 0.885, 0.375, 0.1271], ["As", 0.6151, 0.625, 0.1271], ["As", 0.885, 0.875, 0.1271], ["Ga", 0.9984, 0.0049, 0.0822], ["In", 0.2404, 0.2554, 0.0848], ["Ga", 0.9978, 0.5019, 0.0839], ["In", 0.2531, 0.7496, 0.0843], ["Ga", 0.4982, 0.001, 0.0867], ["In", 0.7502, 0.2492, 0.0836], ["Ga", 0.4988, 0.5043, 0.0855], ["In", 0.7508, 0.753, 0.0828], ["As", 0.109, 0.3792, 0.0405], ["As", 0.3831, 0.1287, 0.0458], ["As", 0.1405, 0.8945, 0.0419], ["As", 0.3941, 0.6284, 0.0406], ["As", 0.6235, 0.393, 0.044], ["As", 0.8659, 0.1236, 0.0347], ["As", 0.6108, 0.8845, 0.0427], ["As", 0.8867, 0.628, 0.0373], ["Ga", 0.9763, 0.2739, 0.9969], ["In", 0.3238, 0.9867, 0.9931], ["Ga", 0.0383, 0.7466, 0.0077], ["In", 0.254, 0.5039, 0.0009], ["Ga", 0.4996, 0.2616, 0.0096], ["In", 0.6789, 0.0314, 0.9915], ["Ga", 0.5126, 0.7593, 0.9967], ["In", 0.7282, 0.5255, 0.9921], ["O", 0.403, 0.6268, 0.7225], ["O", 0.1408, 0.836, 0.5798], ["Y", 0.3931, 0.0183, 0.6723], ["N", 0.75, 0.5712, 0.6268], ["Ga", 0.3537, 0.5323, 0.6249], ["Ga", 0.3784, 0.3323, 0.489], ["Ga", 0.7095, 0.7583, 0.9307], ["Ga", 0.53, 0.2229, 0.8], ["N", 0.9406, 0.7773, 0.6198], ["O", 0.9177, 0.845, 0.5393], ["Y", 0.2761, 0.0714, 0.787], ["O", 0.4958, 0.2673, 0.5177], ["O", 0.0428, 0.7872, 0.7499], ["O", 0.0895, 0.2691, 0.6132], ["Ga", 0.3716, 0.2243, 0.7294], ["Ga", 0.9389, 0.2819, 0.4942], ["Y", 0.5008, 0.4289, 0.5553], ["Y", 0.8003, 0.4299, 0.5721], ["Y", 0.3994, 0.774, 0.7656], ["N", 0.7969, 0.4535, 0.8413], ["N", 0.9315, 0.6856, 0.8171], ["Ga", 0.4432, 0.8665, 0.912], ["N", 0.1219, 0.362, 0.6837], ["O", 0.2833, 0.057, 0.5342], ["O", 0.563, 0.9643, 0.694], ["Ga", 0.23, 0.8925, 0.8451], ["O", 0.2492, 0.2455, 0.7601], ["Ga", 0.966, 0.8486, 0.4874], ["Y", 0.2212, 0.7706, 0.9414], ["N", 0.8451, 0.6001, 0.7161], ["N", 0.5667, 0.4095, 0.6752], ["Ga", 0.1796, 0.1354, 0.4999], ["Y", 0.3578, 0.1165, 0.8824], ["Y", 0.0729, 0.2381, 0.7405], ["O", 0.6677, 0.5022, 0.5348], ["O", 0.5237, 0.1646, 0.6466], ["O", 0.2217, 0.0306, 0.6384], ["Y", 0.0777, 0.6521, 0.6005], ["Y", 0.0014, 0.0522, 0.8453], ["N", 0.921, 0.1784, 0.8004], ["O", 0.9304, 0.3681, 0.447], ["O", 0.2033, 0.0535, 0.8475], ["Y", 0.0379, 0.5332, 0.9385], ["Y", 0.2943, 0.5634, 0.4901], ["O", 0.5054, 0.5511, 0.8764], ["O", 0.1359, 0.0659, 0.4474], ["N", 0.9858, 0.0437, 0.5978], ["Ga", 0.1667, 0.3738, 0.8868], ["O", 0.8569, 0.2337, 0.5809], ["N", 0.4887, 0.5847, 0.6044], ["O", 0.9158, 0.7051, 0.4747], ["Ga", 0.0674, 0.0476, 0.6503], ["Ga", 0.5592, 0.6881, 0.8522], ["N", 0.746, 0.364, 0.7646], ["Ga", 0.5628, 0.0026, 0.7454], ["N", 0.2222, 0.2375, 0.9079], ["O", 0.2914, 0.8897, 0.797], ["N", 0.2349, 0.6135, 0.6464], ["Ga", 0.1313, 0.5176, 0.6776], ["O", 0.0653, 0.868, 0.8373], ["Ga", 0.9888, 0.8899, 0.5857], ["O", 0.1306, 0.8446, 0.4891], ["O", 0.2006, 0.4383, 0.9431], ["O", 0.3442, 0.8104, 0.5456], ["N", 0.6233, 0.6662, 0.9681], ["O", 0.7443, 0.1649, 0.7012], ["Y", 0.9394, 0.9798, 0.9573], ["O", 0.1592, 0.6097, 0.7194], ["O", 0.5005, 0.0085, 0.8978], ["N", 0.987, 0.4131, 0.7674], ["N", 0.3019, 0.205, 0.473], ["O", 0.0328, 0.9221, 0.6854], ["Y", 0.6866, 0.0279, 0.8931], ["O", 0.434, 0.6952, 0.8221], ["Y", 0.31, 0.6282, 0.8652], ["Ga", 0.8534, 0.4653, 0.7424], ["Y", 0.9902, 0.5683, 0.5076], ["O", 0.3947, 0.3712, 0.9839], ["N", 0.4062, 0.8452, 0.9665], ["Ga", 0.0584, 0.706, 0.8503], ["Ga", 0.7675, 0.0515, 0.4819], ["N", 0.3047, 0.8236, 0.8855], ["O", 0.154, 0.6338, 0.5366], ["Ga", 0.8186, 0.6904, 0.6001], ["O", 0.4072, 0.4502, 0.4545], ["Ga", 0.8258, 0.0778, 0.5809], ["O", 0.5763, 0.7827, 0.8957], ["Ga", 0.8486, 0.5236, 0.6656], ["Ga", 0.2801, 0.6942, 0.6938], ["N", 0.7557, 0.9211, 0.9428], ["O", 0.508, 0.2867, 0.7445], ["O", 0.6311, 0.5746, 0.7706], ["Y", 0.8245, 0.3696, 0.9021], ["Ga", 0.9929, 0.2901, 0.6582], ["Ga", 0.6794, 0.2388, 0.7407], ["N", 0.0468, 0.192, 0.52], ["Y", 0.6499, 0.9092, 0.6428], ["Y", 0.7152, 0.7427, 0.7671], ["O", 0.2478, 0.0215, 0.94], ["O", 0.0308, 0.8272, 0.961], ["O", 0.733, 0.0569, 0.6222], ["Ga", 0.1335, 0.1281, 0.9319], ["O", 0.1192, 0.5237, 0.463], ["O", 0.3438, 0.6236, 0.9317], ["O", 0.4688, 0.6109, 0.5199], ["Ga", 0.0191, 0.1924, 0.5725], ["Y", 0.4437, 0.0952, 0.4998], ["O", 0.4578, 0.9113, 0.6167], ["Ga", 0.3252, 0.3261, 0.9384], ["N", 0.5789, 0.1722, 0.9736], ["O", 0.7545, 0.0113, 0.5368], ["O", 0.4105, 0.0682, 0.7391], ["Ga", 0.6014, 0.2715, 0.9324], ["O", 0.9177, 0.5937, 0.5687], ["Y", 0.8667, 0.0197, 0.7097], ["Ga", 0.6701, 0.4504, 0.8056], ["Ga", 0.2227, 0.3065, 0.6445], ["Ga", 0.8187, 0.6184, 0.8505], ["Y", 0.0662, 0.5947, 0.7723], ["Ga", 0.4595, 0.3058, 0.6512], ["N", 0.8406, 0.9271, 0.7706], ["Y", 0.2945, 0.9545, 0.5861], ["O", 0.8027, 0.2057, 0.4789], ["O", 0.8105, 0.6519, 0.9046], ["N", 0.347, 0.3739, 0.6196], ["O", 0.2902, 0.4366, 0.8612], ["O", 0.7224, 0.2126, 0.9026], ["Ga", 0.6053, 0.505, 0.6324], ["Y", 0.5028, 0.7375, 0.5661], ["Ga", 0.1965, 0.7846, 0.5324], ["O", 0.1758, 0.6458, 0.82], ["O", 0.1189, 0.0384, 0.7534], ["O", 0.6315, 0.5832, 0.4487], ["O", 0.3313, 0.2193, 0.6788], ["Ga", 0.4524, 0.399, 0.861], ["N", 0.9962, 0.1516, 0.6848], ["O", 0.0097, 0.0596, 0.9063], ["N", 0.5377, 0.3706, 0.8181], ["O", 0.9166, 0.407, 0.5241], ["N", 0.6745, 0.7646, 0.5004], ["O", 0.8567, 0.3673, 0.6535], ["O", 0.6972, 0.7038, 0.8299], ["O", 0.7886, 0.865, 0.6855], ["O", 0.611, 0.046, 0.4664], ["O", 0.3967, 0.9497, 0.4578], ["Y", 0.5009, 0.5356, 0.9386], ["N", 0.2877, 0.8474, 0.7106], ["Ga", 0.143, 0.9011, 0.7265], ["O", 0.9992, 0.5771, 0.654], ["O", 0.6334, 0.3666, 0.5988], ["O", 0.4155, 0.148, 0.8241], ["Ga", 0.8836, 0.3355, 0.8026], ["Y", 0.6968, 0.2344, 0.6431], ["O", 0.3208, 0.4277, 0.5268], ["Ga", 0.7947, 0.0641, 0.7981], ["O", 0.0185, 0.4161, 0.8874], ["O", 0.6732, 0.4223, 0.9406], ["N", 0.6431, 0.1158, 0.7775], ["Ga", 0.755, 0.8472, 0.5361], ["Y", 0.5178, 0.4843, 0.7323], ["O", 0.0448, 0.1467, 0.9748], ["N", 0.8871, 0.9603, 0.4603], ["O", 0.9211, 0.3857, 0.9617], ["Y", 0.9388, 0.7562, 0.6847], ["Ga", 0.6199, 0.6124, 0.5007], ["O", 0.8115, 0.0135, 0.8492], ["O", 0.6976, 0.7958, 0.5851], ["O", 0.568, 0.8548, 0.7652], ["N", 0.4608, 0.3141, 0.9075], ["O", 0.1328, 0.6364, 0.9831], ["Ga", 0.9545, 0.8349, 0.7917], ["O", 0.1116, 0.663, 0.8976]]}, "structure_after_r2scan": {"lattice_angstrom": [[11.782, 0.0, 0.0], [0.0, 11.782, 0.0], [0.0, 0.0, 34.773]], "sites_fractional": [["Ga", 0.9819, 0.0198, 0.4232], ["In", 0.2364, 0.204, 0.4163], ["Ga", 0.0221, 0.4729, 0.4222], ["In", 0.2245, 0.907, 0.4427], ["Ga", 0.5165, 0.978, 0.4251], ["In", 0.7765, 0.2844, 0.4233], ["Ga", 0.5026, 0.5183, 0.42], ["In", 0.7446, 0.7309, 0.4419], ["As", 0.1322, 0.3611, 0.3773], ["As", 0.4032, 0.1104, 0.3793], ["As", 0.0984, 0.8822, 0.3822], ["As", 0.374, 0.6517, 0.3877], ["As", 0.6121, 0.3749, 0.3831], ["As", 0.8807, 0.1403, 0.3784], ["As", 0.6306, 0.8523, 0.3858], ["As", 0.8882, 0.6174, 0.3884], ["Ga", 0.0027, 0.2526, 0.3364], ["In", 0.2484, 0.9962, 0.339], ["Ga", 0.9928, 0.7374, 0.341], ["In", 0.2641, 0.5125, 0.3414], ["Ga", 0.5013, 0.2495, 0.3383], ["In", 0.7469, 0.996, 0.3411], ["Ga", 0.4976, 0.7465, 0.3411], ["In", 0.7535, 0.5034, 0.3412], ["As", 0.1151, 0.125, 0.2965], ["As", 0.385, 0.375, 0.2965], ["As", 0.1151, 0.625, 0.2965], ["As", 0.385, 0.875, 0.2965], ["As", 0.6151, 0.125, 0.2965], ["As", 0.885, 0.375, 0.2965], ["As", 0.6151, 0.625, 0.2965], ["As", 0.885, 0.875, 0.2965], ["Ga", 0.0, 0.0, 0.2541], ["In", 0.25, 0.25, 0.2541], ["Ga", 0.0, 0.5, 0.2541], ["In", 0.25, 0.75, 0.2541], ["Ga", 0.5, 0.0, 0.2541], ["In", 0.75, 0.25, 0.2541], ["Ga", 0.5, 0.5, 0.2541], ["In", 0.75, 0.75, 0.2541], ["As", 0.1151, 0.375, 0.2118], ["As", 0.385, 0.125, 0.2118], ["As", 0.1151, 0.875, 0.2118], ["As", 0.385, 0.625, 0.2118], ["As", 0.6151, 0.375, 0.2118], ["As", 0.885, 0.125, 0.2118], ["As", 0.6151, 0.875, 0.2118], ["As", 0.885, 0.625, 0.2118], ["Ga", 0.0, 0.25, 0.1694], ["In", 0.25, 0.0, 0.1694], ["Ga", 0.0, 0.75, 0.1694], ["In", 0.25, 0.5, 0.1694], ["Ga", 0.5, 0.25, 0.1694], ["In", 0.75, 0.0, 0.1694], ["Ga", 0.5, 0.75, 0.1694], ["In", 0.75, 0.5, 0.1694], ["As", 0.1151, 0.125, 0.1271], ["As", 0.385, 0.375, 0.1271], ["As", 0.1151, 0.625, 0.1271], ["As", 0.385, 0.875, 0.1271], ["As", 0.6151, 0.125, 0.1271], ["As", 0.885, 0.375, 0.1271], ["As", 0.6151, 0.625, 0.1271], ["As", 0.885, 0.875, 0.1271], ["Ga", 0.9947, 0.0071, 0.0821], ["In", 0.2351, 0.2604, 0.0837], ["Ga", 0.9972, 0.5021, 0.0827], ["In", 0.2512, 0.7501, 0.0847], ["Ga", 0.4951, 0.0037, 0.0862], ["In", 0.7465, 0.2514, 0.0839], ["Ga", 0.4976, 0.5039, 0.085], ["In", 0.7478, 0.7543, 0.083], ["As", 0.1081, 0.3848, 0.037], ["As", 0.3754, 0.1282, 0.0449], ["As", 0.1329, 0.8901, 0.042], ["As", 0.3867, 0.6249, 0.0409], ["As", 0.6175, 0.3888, 0.0425], ["As", 0.8568, 0.1201, 0.0354], ["As", 0.6018, 0.8793, 0.0428], ["As", 0.8762, 0.6246, 0.0381], ["Ga", 0.9615, 0.2767, 0.9982], ["In", 0.3094, 0.9772, 0.9951], ["Ga", 0.0236, 0.7434, 0.0086], ["In", 0.2522, 0.5166, 0.9929], ["Ga", 0.4932, 0.2585, 0.0078], ["In", 0.6628, 0.024, 0.9906], ["Ga", 0.5022, 0.751, 0.997], ["In", 0.7304, 0.5098, 0.9897], ["O", 0.3851, 0.6157, 0.7232], ["O", 0.123, 0.8332, 0.5802], ["Y", 0.3579, 0.9857, 0.6765], ["N", 0.733, 0.5664, 0.6268], ["Ga", 0.337, 0.5209, 0.6263], ["Ga", 0.3725, 0.3339, 0.4877], ["Ga", 0.6947, 0.7493, 0.9313], ["Ga", 0.5087, 0.2151, 0.7991], ["N", 0.9221, 0.7727, 0.6199], ["O", 0.9014, 0.8413, 0.539], ["Y", 0.2525, 0.0601, 0.7871], ["O", 0.4906, 0.2693, 0.516], ["O", 0.0197, 0.7746, 0.7496], ["O", 0.0752, 0.2598, 0.6141], ["Ga", 0.3507, 0.2085, 0.7285], ["Ga", 0.9301, 0.2811, 0.4939], ["Y", 0.4902, 0.4276, 0.555], ["Y", 0.7856, 0.4277, 0.5712], ["Y", 0.3777, 0.7577, 0.7683], ["N", 0.7749, 0.4431, 0.8405], ["N", 0.911, 0.6744, 0.8174], ["Ga", 0.4267, 0.8574, 0.9126], ["N", 0.1042, 0.3528, 0.6844], ["O", 0.2751, 0.0579, 0.5343], ["O", 0.5358, 0.9524, 0.6948], ["Ga", 0.2118, 0.8823, 0.8461], ["O", 0.2279, 0.2325, 0.7588], ["Ga", 0.9528, 0.8471, 0.4873], ["Y", 0.1992, 0.7771, 0.9426], ["N", 0.8226, 0.5929, 0.716], ["N", 0.5482, 0.4013, 0.6754], ["Ga", 0.1739, 0.1407, 0.5008], ["Y", 0.3439, 0.1105, 0.8807], ["Y", 0.0514, 0.2295, 0.7405], ["O", 0.6539, 0.5053, 0.5349], ["O", 0.5159, 0.1587, 0.6427], ["O", 0.1995, 0.016, 0.639], ["Y", 0.0605, 0.6485, 0.6016], ["Y", 0.9819, 0.0405, 0.8446], ["N", 0.899, 0.1661, 0.7989], ["O", 0.9247, 0.3651, 0.4459], ["O", 0.1848, 0.0433, 0.8478], ["Y", 0.0176, 0.5309, 0.9389], ["Y", 0.2807, 0.562, 0.4921], ["O", 0.4807, 0.5388, 0.8785], ["O", 0.1271, 0.0691, 0.4473], ["N", 0.9701, 0.0391, 0.597], ["Ga", 0.1467, 0.3621, 0.89], ["O", 0.8448, 0.2315, 0.5789], ["N", 0.4707, 0.5761, 0.6054], ["O", 0.9051, 0.7034, 0.4735], ["Ga", 0.0453, 0.0386, 0.6502], ["Ga", 0.5364, 0.6744, 0.8541], ["N", 0.7229, 0.3537, 0.7639], ["Ga", 0.5396, 0.9907, 0.7463], ["N", 0.2066, 0.2236, 0.9091], ["O", 0.2721, 0.8787, 0.7977], ["N", 0.2165, 0.603, 0.6468], ["Ga", 0.1121, 0.5086, 0.6781], ["O", 0.0461, 0.8572, 0.8368], ["Ga", 0.9704, 0.8846, 0.5857], ["O", 0.118, 0.8446, 0.49], ["O", 0.1806, 0.4285, 0.9413], ["O", 0.3271, 0.8076, 0.5468], ["N", 0.6154, 0.6559, 0.9689], ["O", 0.7225, 0.1539, 0.7003], ["Y", 0.9195, 0.9756, 0.957], ["O", 0.1438, 0.5957, 0.721], ["O", 0.4826, 0.9978, 0.896], ["N", 0.9632, 0.4035, 0.7665], ["N", 0.2954, 0.2062, 0.4725], ["O", 0.0108, 0.913, 0.6856], ["Y", 0.6684, 0.019, 0.8925], ["O", 0.4111, 0.6802, 0.824], ["Y", 0.2856, 0.616, 0.8683], ["Ga", 0.8292, 0.4577, 0.7421], ["Y", 0.9759, 0.5678, 0.5078], ["O", 0.3927, 0.3713, 0.9794], ["N", 0.3947, 0.8394, 0.967], ["Ga", 0.0385, 0.6965, 0.8502], ["Ga", 0.7578, 0.0496, 0.4809], ["N", 0.2879, 0.8126, 0.8862], ["O", 0.1396, 0.6299, 0.5375], ["Ga", 0.7997, 0.6868, 0.6001], ["O", 0.3956, 0.4542, 0.4539], ["Ga", 0.8126, 0.0758, 0.5794], ["O", 0.5572, 0.7691, 0.8971], ["Ga", 0.831, 0.5168, 0.6655], ["Ga", 0.2611, 0.6806, 0.6949], ["N", 0.7383, 0.9136, 0.9419], ["O", 0.4871, 0.2718, 0.7432], ["O", 0.6105, 0.5655, 0.7703], ["Y", 0.8054, 0.363, 0.9008], ["Ga", 0.9764, 0.2828, 0.6584], ["Ga", 0.6579, 0.2269, 0.74], ["N", 0.0393, 0.194, 0.5202], ["Y", 0.6259, 0.9167, 0.6426], ["Y", 0.6924, 0.7333, 0.7691], ["O", 0.2163, 0.998, 0.9436], ["O", 0.0101, 0.8237, 0.962], ["O", 0.7189, 0.055, 0.6199], ["Ga", 0.1155, 0.1154, 0.9321], ["O", 0.1085, 0.5245, 0.4637], ["O", 0.3246, 0.6106, 0.9383], ["O", 0.4546, 0.6132, 0.5205], ["Ga", 0.0065, 0.188, 0.5725], ["Y", 0.437, 0.0967, 0.5001], ["O", 0.4349, 0.8986, 0.618], ["Ga", 0.3128, 0.3153, 0.9373], ["N", 0.5677, 0.165, 0.9716], ["O", 0.7415, 0.0096, 0.5354], ["O", 0.3864, 0.0533, 0.74], ["Ga", 0.5842, 0.261, 0.9291], ["O", 0.902, 0.5906, 0.5687], ["Y", 0.8469, 0.0131, 0.7104], ["Ga", 0.6481, 0.441, 0.8053], ["Ga", 0.2071, 0.2949, 0.6463], ["Ga", 0.7984, 0.6071, 0.8507], ["Y", 0.0457, 0.5831, 0.7725], ["Ga", 0.4447, 0.2926, 0.651], ["N", 0.8185, 0.9136, 0.7705], ["Y", 0.2778, 0.9535, 0.586], ["O", 0.7965, 0.2028, 0.4776], ["O", 0.7962, 0.64, 0.9048], ["N", 0.3297, 0.3634, 0.6211], ["O", 0.2685, 0.425, 0.8624], ["O", 0.7068, 0.2038, 0.8994], ["Ga", 0.5893, 0.4972, 0.6332], ["Y", 0.4827, 0.7326, 0.57], ["Ga", 0.1797, 0.7813, 0.5334], ["O", 0.1565, 0.6341, 0.8206], ["O", 0.0959, 0.0259, 0.7538], ["O", 0.6204, 0.5834, 0.4487], ["O", 0.3147, 0.2011, 0.6778], ["Ga", 0.4303, 0.389, 0.8605], ["N", 0.9763, 0.1434, 0.6846], ["O", 0.9927, 0.0472, 0.9051], ["N", 0.5114, 0.3652, 0.8157], ["O", 0.9014, 0.4066, 0.5229], ["N", 0.6636, 0.7661, 0.4981], ["O", 0.8405, 0.3609, 0.6538], ["O", 0.6738, 0.6901, 0.8312], ["O", 0.7665, 0.8664, 0.6832], ["O", 0.6016, 0.0477, 0.4653], ["O", 0.3879, 0.9537, 0.4573], ["Y", 0.4915, 0.5278, 0.9411], ["N", 0.2637, 0.8351, 0.7109], ["Ga", 0.1182, 0.8886, 0.7271], ["O", 0.981, 0.5711, 0.6546], ["O", 0.6204, 0.3636, 0.598], ["O", 0.3938, 0.1392, 0.8223], ["Ga", 0.8593, 0.3225, 0.8008], ["Y", 0.6843, 0.2297, 0.6418], ["O", 0.3117, 0.4237, 0.5268], ["Ga", 0.7727, 0.0519, 0.7978], ["O", 0.9973, 0.4041, 0.8898], ["O", 0.6526, 0.411, 0.9378], ["N", 0.6219, 0.1051, 0.7772], ["Ga", 0.7382, 0.8456, 0.5357], ["Y", 0.4981, 0.4705, 0.733], ["O", 0.0155, 0.1525, 0.9707], ["N", 0.8773, 0.9588, 0.4591], ["O", 0.8893, 0.398, 0.9651], ["Y", 0.9113, 0.7512, 0.6846], ["Ga", 0.605, 0.6165, 0.5008], ["O", 0.7927, 0.0011, 0.8487], ["O", 0.6784, 0.7926, 0.5844], ["O", 0.5441, 0.843, 0.7663], ["N", 0.4417, 0.29, 0.9036], ["O", 0.1156, 0.6362, 0.9816], ["Ga", 0.9333, 0.8228, 0.7919], ["O", 0.0936, 0.6574, 0.8978]]}, "definitions": "The barrier for holes is the channel's valence edge less the insulator's, and that for electrons is the insulator's conduction edge less the channel's. By our own rule, the glass's valence edge passes over one filled level for every 20 anions, which in oxides usually puts it 0.2 to 0.7 eV under the highest, and with nitrogen can put it further. Its conduction edge passes over up to as many empty levels that are spread over fewer than ten atoms.", "run_times": ["r²SCAN and HSE06 on the channel's crystal in our DFT code (8 atoms): 279 s on 16 vCPUs (AMD EPYC).", "melt, quench and vibrations of the glass with PET-MAD, 6 runs (115 atoms): 2,278 to 2,410 s each on 4 vCPUs (AMD EPYC).", "r²SCAN relaxation of the glass in our DFT code, 6 runs (115 atoms): 124 to 442 s each on 16 vCPUs (AMD EPYC, Intel Xeon).", "levels of the glass in our DFT code, once with HSE06 and twice with dielectric-dependent PBE0, 6 runs (115 atoms): 286 to 561 s each on 16 vCPUs (AMD EPYC, Intel Xeon).", "melt and quench of the insulator on the channel with PET-MAD, 10 runs (260 atoms): 672 to 1,534 s each on 16 vCPUs (AMD EPYC, Intel Xeon).", "r²SCAN relaxation of the stack in our DFT code, 10 runs (260 atoms): 292 to 2,366 s each on 16 vCPUs (AMD EPYC, Intel Xeon)."]}